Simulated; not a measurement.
{"series": "N going under γ-TiAl(110)", "what_changes": "the coverage", "about": "These values are gathered from the members' own records, and the series may have further members that aren't given here. A pair of members is compared in the methods that have both. The methods disagree on it if two put it in opposite orders, each by more than any stated margin, and it's otherwise too close to tell if one is within that margin. Signs are counted likewise. A percentage is null where the mean size is within the margin. Agreement between methods doesn't show that they're right.", "quantities": [{"quantity": "the shallow state's energy over that on the face, in eV", "methods_and_checks": ["Plane-wave PAW DFT in VASP 6.6.1, with its usual datasets at 450 eV. rev-vdW-DF2 made the structures, from the proposals of the learned potential PET-MAD. RPBE, BEEF-vdW and r²SCAN+rVV10 are single points on those, with all lengths scaled to each one's own lattice. The face is an ideal one, in a small cell with no other defect, and energies are electronic unless they say otherwise. The shallow zone is the first 2 to 3 Å under the face, and the deep one the next as many. The values are for one atom going under, while any others stay on the face. Our check against measurements, mostly quoted ones, had only lone atoms in pure metals, with no halogen and only two on a lattice site. It added the interstitials' zero-point energies. For the deepest H's energy against the enthalpy of solution in the bulk, in 14 cases (H), rev-vdW-DF2 was off by a mean 0.11 eV (24% of their mean size), and by 21% in the changes between them, which met our mark. The first figure is 42% in RPBE, 52% in BEEF-vdW and 23% in r²SCAN+rVV10. For the face's state against the deepest, beside the enthalpy of segregation, in 15 cases (C, S, Si and H), rev-vdW-DF2 was off by a mean 0.29 eV (23% of their mean size), and by 56% in the changes between them, which missed our mark. The first figure is 25% in RPBE, 25% in BEEF-vdW and 30% in r²SCAN+rVV10. Those on a lattice site were off by 0.70 eV (50%) and 0.75 eV (79%), against measurements that we had marked beforehand as weak. For the barriers against measured ones, most of which are of diffusion in the bulk and were set beside the inner hop's, in 15 cases (C, H, N and O), rev-vdW-DF2 was off by a mean 0.24 eV (18% of their mean size), and by 34% in the changes between them, which missed our mark. The first figure is 17% in RPBE, 19% in BEEF-vdW and 19% in r²SCAN+rVV10."], "members": [{"member": "1.5 on each nm²", "rev-vdW-DF2": -0.32, "RPBE": -0.14, "BEEF-vdW": -0.12, "r²SCAN+rVV10": -0.25}, {"member": "4.4 on each nm²", "note": "The shallow and deep states lie at nearly one depth, on either side of the zones' boundary.", "rev-vdW-DF2": -1.12, "RPBE": -0.77, "BEEF-vdW": -0.79, "r²SCAN+rVV10": -1.04}], "agreement": {"margin": 0.05, "all methods": {"on_each_member's_sign": {"agree": 2, "disagree": 0}, "on_each_pair's_order": {"agree": 1, "disagree": 0}}, "RPBE against rev-vdW-DF2": {"on_each_member's_sign": {"agree": 2, "disagree": 0}, "on_each_pair's_order": {"agree": 1, "disagree": 0}, "mean_difference": 0.265, "mean_absolute_difference_as_percent_of_the_mean_size": 36.8, "mean_absolute_difference_in_changes_between_members_as_percent_of_their_mean_size": 21.3}, "BEEF-vdW against rev-vdW-DF2": {"on_each_member's_sign": {"agree": 2, "disagree": 0}, "on_each_pair's_order": {"agree": 1, "disagree": 0}, "mean_difference": 0.265, "mean_absolute_difference_as_percent_of_the_mean_size": 36.8, "mean_absolute_difference_in_changes_between_members_as_percent_of_their_mean_size": 16.3}, "r²SCAN+rVV10 against rev-vdW-DF2": {"on_each_member's_sign": {"agree": 2, "disagree": 0}, "on_each_pair's_order": {"agree": 1, "disagree": 0}, "mean_difference": 0.075, "mean_absolute_difference_as_percent_of_the_mean_size": 10.4, "mean_absolute_difference_in_changes_between_members_as_percent_of_their_mean_size": 1.3}}}, {"quantity": "the deep state's energy over that on the face, in eV", "methods_and_checks": ["Plane-wave PAW DFT in VASP 6.6.1, with its usual datasets at 450 eV. rev-vdW-DF2 made the structures, from the proposals of the learned potential PET-MAD. RPBE, BEEF-vdW and r²SCAN+rVV10 are single points on those, with all lengths scaled to each one's own lattice. The face is an ideal one, in a small cell with no other defect, and energies are electronic unless they say otherwise. The shallow zone is the first 2 to 3 Å under the face, and the deep one the next as many. The values are for one atom going under, while any others stay on the face. Our check against measurements, mostly quoted ones, had only lone atoms in pure metals, with no halogen and only two on a lattice site. It added the interstitials' zero-point energies. For the deepest H's energy against the enthalpy of solution in the bulk, in 14 cases (H), rev-vdW-DF2 was off by a mean 0.11 eV (24% of their mean size), and by 21% in the changes between them, which met our mark. The first figure is 42% in RPBE, 52% in BEEF-vdW and 23% in r²SCAN+rVV10. For the face's state against the deepest, beside the enthalpy of segregation, in 15 cases (C, S, Si and H), rev-vdW-DF2 was off by a mean 0.29 eV (23% of their mean size), and by 56% in the changes between them, which missed our mark. The first figure is 25% in RPBE, 25% in BEEF-vdW and 30% in r²SCAN+rVV10. Those on a lattice site were off by 0.70 eV (50%) and 0.75 eV (79%), against measurements that we had marked beforehand as weak. For the barriers against measured ones, most of which are of diffusion in the bulk and were set beside the inner hop's, in 15 cases (C, H, N and O), rev-vdW-DF2 was off by a mean 0.24 eV (18% of their mean size), and by 34% in the changes between them, which missed our mark. The first figure is 17% in RPBE, 19% in BEEF-vdW and 19% in r²SCAN+rVV10."], "members": [{"member": "1.5 on each nm²", "rev-vdW-DF2": -0.14, "RPBE": 0.06, "BEEF-vdW": 0.08, "r²SCAN+rVV10": -0.04}, {"member": "4.4 on each nm²", "note": "The shallow and deep states lie at nearly one depth, on either side of the zones' boundary.", "rev-vdW-DF2": -1.16, "RPBE": -0.82, "BEEF-vdW": -0.84, "r²SCAN+rVV10": -1.12}], "agreement": {"margin": 0.05, "all methods": {"on_each_member's_sign": {"agree": 1, "disagree": 1}, "on_each_pair's_order": {"agree": 1, "disagree": 0}}, "RPBE against rev-vdW-DF2": {"on_each_member's_sign": {"agree": 1, "disagree": 1}, "on_each_pair's_order": {"agree": 1, "disagree": 0}, "mean_difference": 0.27, "mean_absolute_difference_as_percent_of_the_mean_size": 41.5, "mean_absolute_difference_in_changes_between_members_as_percent_of_their_mean_size": 13.7}, "BEEF-vdW against rev-vdW-DF2": {"on_each_member's_sign": {"agree": 1, "disagree": 1}, "on_each_pair's_order": {"agree": 1, "disagree": 0}, "mean_difference": 0.27, "mean_absolute_difference_as_percent_of_the_mean_size": 41.5, "mean_absolute_difference_in_changes_between_members_as_percent_of_their_mean_size": 9.8}, "r²SCAN+rVV10 against rev-vdW-DF2": {"on_each_member's_sign": {"agree": 1, "disagree": 0, "too_close_to_tell": 1}, "on_each_pair's_order": {"agree": 1, "disagree": 0}, "mean_difference": 0.07, "mean_absolute_difference_as_percent_of_the_mean_size": 10.8, "mean_absolute_difference_in_changes_between_members_as_percent_of_their_mean_size": 5.9}}}, {"quantity": "the barrier from the face to the shallow state, in eV", "methods_and_checks": ["Plane-wave PAW DFT in VASP 6.6.1, with its usual datasets at 450 eV. rev-vdW-DF2 made the structures, from the proposals of the learned potential PET-MAD. RPBE, BEEF-vdW and r²SCAN+rVV10 are single points on those, with all lengths scaled to each one's own lattice. The face is an ideal one, in a small cell with no other defect, and energies are electronic unless they say otherwise. The shallow zone is the first 2 to 3 Å under the face, and the deep one the next as many. The values are for one atom going under, while any others stay on the face. Our check against measurements, mostly quoted ones, had only lone atoms in pure metals, with no halogen and only two on a lattice site. It added the interstitials' zero-point energies. For the deepest H's energy against the enthalpy of solution in the bulk, in 14 cases (H), rev-vdW-DF2 was off by a mean 0.11 eV (24% of their mean size), and by 21% in the changes between them, which met our mark. The first figure is 42% in RPBE, 52% in BEEF-vdW and 23% in r²SCAN+rVV10. For the face's state against the deepest, beside the enthalpy of segregation, in 15 cases (C, S, Si and H), rev-vdW-DF2 was off by a mean 0.29 eV (23% of their mean size), and by 56% in the changes between them, which missed our mark. The first figure is 25% in RPBE, 25% in BEEF-vdW and 30% in r²SCAN+rVV10. Those on a lattice site were off by 0.70 eV (50%) and 0.75 eV (79%), against measurements that we had marked beforehand as weak. For the barriers against measured ones, most of which are of diffusion in the bulk and were set beside the inner hop's, in 15 cases (C, H, N and O), rev-vdW-DF2 was off by a mean 0.24 eV (18% of their mean size), and by 34% in the changes between them, which missed our mark. The first figure is 17% in RPBE, 19% in BEEF-vdW and 19% in r²SCAN+rVV10."], "members": [{"member": "1.5 on each nm²", "rev-vdW-DF2": 1.58, "RPBE": 1.63, "BEEF-vdW": 1.68, "r²SCAN+rVV10": 1.79}, {"member": "4.4 on each nm²", "note": "The shallow and deep states lie at nearly one depth, on either side of the zones' boundary.", "rev-vdW-DF2": 0.66, "RPBE": 0.9, "BEEF-vdW": 0.89, "r²SCAN+rVV10": 0.85}], "agreement": {"margin": 0.05, "all methods": {"on_each_member's_sign": {"agree": 2, "disagree": 0}, "on_each_pair's_order": {"agree": 1, "disagree": 0}}, "RPBE against rev-vdW-DF2": {"on_each_member's_sign": {"agree": 2, "disagree": 0}, "on_each_pair's_order": {"agree": 1, "disagree": 0}, "mean_difference": 0.145, "mean_absolute_difference_as_percent_of_the_mean_size": 12.9, "mean_absolute_difference_in_changes_between_members_as_percent_of_their_mean_size": 20.7}, "BEEF-vdW against rev-vdW-DF2": {"on_each_member's_sign": {"agree": 2, "disagree": 0}, "on_each_pair's_order": {"agree": 1, "disagree": 0}, "mean_difference": 0.165, "mean_absolute_difference_as_percent_of_the_mean_size": 14.7, "mean_absolute_difference_in_changes_between_members_as_percent_of_their_mean_size": 14.1}, "r²SCAN+rVV10 against rev-vdW-DF2": {"on_each_member's_sign": {"agree": 2, "disagree": 0}, "on_each_pair's_order": {"agree": 1, "disagree": 0}, "mean_difference": 0.2, "mean_absolute_difference_as_percent_of_the_mean_size": 17.9, "mean_absolute_difference_in_changes_between_members_as_percent_of_their_mean_size": 2.2}}}, {"quantity": "the barrier from the shallow state to the deep state, in eV", "methods_and_checks": ["Plane-wave PAW DFT in VASP 6.6.1, with its usual datasets at 450 eV. rev-vdW-DF2 made the structures, from the proposals of the learned potential PET-MAD. RPBE, BEEF-vdW and r²SCAN+rVV10 are single points on those, with all lengths scaled to each one's own lattice. The face is an ideal one, in a small cell with no other defect, and energies are electronic unless they say otherwise. The shallow zone is the first 2 to 3 Å under the face, and the deep one the next as many. The values are for one atom going under, while any others stay on the face. Our check against measurements, mostly quoted ones, had only lone atoms in pure metals, with no halogen and only two on a lattice site. It added the interstitials' zero-point energies. For the deepest H's energy against the enthalpy of solution in the bulk, in 14 cases (H), rev-vdW-DF2 was off by a mean 0.11 eV (24% of their mean size), and by 21% in the changes between them, which met our mark. The first figure is 42% in RPBE, 52% in BEEF-vdW and 23% in r²SCAN+rVV10. For the face's state against the deepest, beside the enthalpy of segregation, in 15 cases (C, S, Si and H), rev-vdW-DF2 was off by a mean 0.29 eV (23% of their mean size), and by 56% in the changes between them, which missed our mark. The first figure is 25% in RPBE, 25% in BEEF-vdW and 30% in r²SCAN+rVV10. Those on a lattice site were off by 0.70 eV (50%) and 0.75 eV (79%), against measurements that we had marked beforehand as weak. For the barriers against measured ones, most of which are of diffusion in the bulk and were set beside the inner hop's, in 15 cases (C, H, N and O), rev-vdW-DF2 was off by a mean 0.24 eV (18% of their mean size), and by 34% in the changes between them, which missed our mark. The first figure is 17% in RPBE, 19% in BEEF-vdW and 19% in r²SCAN+rVV10."], "members": [{"member": "1.5 on each nm²", "rev-vdW-DF2": 2.44, "RPBE": 2.28, "BEEF-vdW": 2.33, "r²SCAN+rVV10": 2.57}, {"member": "4.4 on each nm²", "note": "The shallow and deep states lie at nearly one depth, on either side of the zones' boundary.", "rev-vdW-DF2": 2.13, "RPBE": 2.0, "BEEF-vdW": 2.01, "r²SCAN+rVV10": 2.22}], "agreement": {"margin": 0.05, "all methods": {"on_each_member's_sign": {"agree": 2, "disagree": 0}, "on_each_pair's_order": {"agree": 1, "disagree": 0}}, "RPBE against rev-vdW-DF2": {"on_each_member's_sign": {"agree": 2, "disagree": 0}, "on_each_pair's_order": {"agree": 1, "disagree": 0}, "mean_difference": -0.145, "mean_absolute_difference_as_percent_of_the_mean_size": 6.3, "mean_absolute_difference_in_changes_between_members_as_percent_of_their_mean_size": 9.7}, "BEEF-vdW against rev-vdW-DF2": {"on_each_member's_sign": {"agree": 2, "disagree": 0}, "on_each_pair's_order": {"agree": 1, "disagree": 0}, "mean_difference": -0.115, "mean_absolute_difference_as_percent_of_the_mean_size": 5.0, "mean_absolute_difference_in_changes_between_members_as_percent_of_their_mean_size": 3.2}, "r²SCAN+rVV10 against rev-vdW-DF2": {"on_each_member's_sign": {"agree": 2, "disagree": 0}, "on_each_pair's_order": {"agree": 1, "disagree": 0}, "mean_difference": 0.11, "mean_absolute_difference_as_percent_of_the_mean_size": 4.8, "mean_absolute_difference_in_changes_between_members_as_percent_of_their_mean_size": 12.9}}}]}